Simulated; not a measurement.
{"formula": "InN", "space_group": "F-43m", "property": "point defect", "of": {"defect": "Zn on In's site"}, "method": {"name": "r²SCAN supercell at one k-point, searched from several starting structures in PBEsol, corrected for its size, and set against HSE06's band edges", "program": "VASP 6.6.1, with our DFT code for the band edges and the permittivity, and pydefect 0.10.1 for the correction", "known_error": "Twenty-four acceptors' levels were 0.26 eV from measured ones on average, and mostly too deep; formation energies were 0.5 eV off for Schottky and Frenkel pairs, nearly all in halides, and a like calculation of neutral oxygen vacancies was 0.8 eV off; those tests had no host whose gap r²SCAN closes."}, "caution": "Some of these results are doubtful; see the notes after them.", "structure": {"cell": {"a": 4.999}, "sites": [["In", "4a", 0, 0, 0], ["N", "4c", 0.25, 0.25, 0.25]], "relaxed_in": "r²SCAN", "starting_structure": "a calculated one from the Open Quantum Materials Database"}, "values": {"host_band_gap_eV": 0.47, "stable_charges": [0, -1], "transition_levels": [{"charges": "0/-1", "above_valence_band_eV": 0.2, "below_conduction_band_eV": 0.27, "kind": "probably a shallow acceptor"}], "formation_energy_with_fermi_level_at_valence_band_top_eV": {"0": 2.02, "-1": 2.21}, "formation_energy_with_fermi_level_in_mid_gap_eV": 1.98, "growth_for_these_energies": {"chemical_potentials_from_elements_at_0_K_eV": {"Zn": -0.03, "In": 0.0}, "in_equilibrium_with": ["elemental In", "solid ZnIn₂ from Alexandria"]}, "unpaired_electrons": {"0": 1, "-1": 0}}, "ground_state": {"method": "r²SCAN", "program": "our DFT code", "energy_above_hull_meV_per_atom": 13, "magnetic_order": "none"}, "notes_on_the_results": {"notes": ["Charges from +1 to −1 were calculated, in a supercell of 54 atoms whose images lie 10.6 Å apart. There, at one mean-value k-point, away from Γ, VASP relaxed ten defect structures with PBEsol, and then, with r²SCAN, the best at each charge that the defect held. A relaxation stops, often at its first step in the second functional, once it is predicted to gain under 4 meV more in the first or 8 meV in the second, and that gain is counted. One that runs out of steps may have up to 50 meV left. The size correction (after Kumagai and Oba) uses a static permittivity of 12.7, from our DFT code's perturbation theory with r²SCAN. That functional gives this crystal next to no gap, so the permittivity is a rough one, from a coarse k-mesh that avoids the points of high symmetry, and with the response to a field in HSE06.", "Aligned by the mean electrostatic potential, HSE06's valence-band top lies 0.46 eV below r²SCAN's, and its conduction-band bottom level with r²SCAN's, whose gap is 0.00 eV with the supercell's settings. Since its bands meet or nearly do, r²SCAN's edges needn't be the same states as HSE06's, so whatever rests on them is rough. Unless it is said below, a deep level stays put while those edges move, so its depth changes by that edge's shift.", "At a charge of 0 the hole has a wide orbital made of the band's own states, so that hole's energy is counted from the valence-band top, and moves with it from r²SCAN to HSE06.", "At a charge of −1, it has 4 N at 2.06 Å, where In had 4 N at 2.16 Å. At a charge of 0, with one unpaired electron and 40% of the atoms' spin on five N, it has 4 N at 2.04 to 2.08 Å, where In had 4 N at 2.16 Å.", "By these energies the crystal can't form from N₂ at 1000 K and 1 bar (−1.03 eV for N), so the growth that needs the least of that gas is taken, whether or not it is the best.", "The following capture's numbers are only for information, and aren't settled, since a carrier has a wide orbital, which so small a cell confines. At a charge of 0 the defect can capture an electron from the conduction-band bottom, which frees 0.27 eV. The atoms then move, by 0.4 amu^½ Å in mass-weighted distance, and give 0.12 eV to phonons, so the emission peaks at 0.15 eV. Of that relaxation, 0.09 eV is the correction for the cell's size, mostly for the ions' polarisation beyond it. The motion and its forces are only those within the cell. They relax too little within the cell for the phonons' energy to be told from noise, but by a classical estimate the band is 0.19 eV wide at half its height at 300 K. As it came, that energy is 57 meV, for a Huang–Rhys factor of 2.1, which is only for information. The two states' parabolas cross 0.05 eV up, which is the classical barrier to capture without light. Any error in HSE06's gap passes into these energies.", "With the Fermi level at the valence-band top, the formation energy is 3.05 eV at a charge of +1. By these runs that charge is never stable, and in a larger cell the defect may not keep it.", "The level (0/−1) is probably shallow, since nearly all of its depth is the correction for the cell's size. Only the nearest neighbours are listed, so longer bonds may be left out.", "The remaining notes are on the crystal's structure and ground state.", "The crystal lies 13 meV per atom above another structure of this formula, a measured one (COD 1010169) in space group P6_3mc.", "The ground state's bands, in r²SCAN, touch or overlap only slightly, and that functional can close a real gap."]}, "run_times": {"this_property": ["Our DFT code, r²SCAN single point, 2 runs (2 atoms): 3 s (7×7×7 k-mesh) and 6 s (19×19×19 k-mesh) on 4 vCPUs (AMD EPYC).", "Our DFT code, HSE06 single point (2 atoms, 8×8×8 k-mesh): 4 s on 16 vCPUs (AMD EPYC).", "Our DFT code, HSE06 single point with band energies (2 atoms, 8×8×8 k-mesh, bands at 2 k-points): 9 s on 16 vCPUs (AMD EPYC).", "Our DFT code, r²SCAN single point with band energies (2 atoms, 8×8×8 k-mesh, bands at 4 k-points): 4 s on 4 vCPUs (AMD EPYC).", "Our DFT code, r²SCAN DFPT permittivity and Born charges with their ground state, stopped by an error (2 atoms, 6×6×6 k-mesh): 2 s on 16 vCPUs (AMD EPYC).", "Our DFT code, HSE06 DFPT permittivity and Born charges with their ground state (2 atoms, 6×6×6 k-mesh): 2.7 min on 16 vCPUs (Intel Xeon).", "Our DFT code, r²SCAN DFPT Γ-point phonons with their ground state (2 atoms, 6×6×6 k-mesh): 13 s on 4 vCPUs (AMD EPYC).", "pydefect, finite-size charge corrections, 12 runs: 2 s each on 4 vCPUs (AMD EPYC), summing to 24 s.", "Its runs, timed or not, include those on the perfect crystal, and any on an element, but not those behind its hull of competing phases."]}}